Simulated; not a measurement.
{"material": "amorphous SiO₂/largely crystalline HfO₂ with an oxide layer of 75% Sn and 25% Ga", "family": "dipole layers between amorphous silica and largely crystalline hafnia", "design": {"dopant": "Sn", "codopant": "Ga", "share": 25}, "added_cations_1e14_per_cm2": {"Ga": 1.81, "Sn": 5.44}, "method": "Learned potentials made this structure. NEP89 quenched the two films, and PET-MAD relaxed them, and then, with every mass set to 25 u, melted the middle of the stack at 5000 K, held it at 3200 K for 4.5 ps, cooled it to 1400 K in 9 ps and then to 100 K, and relaxed it. r²SCAN at 500 eV (PAW, Γ point, dipole correction) then relaxed it for up to 12 steps, towards 0.12 eV/Å. Atoms tagged 0 stayed where the potentials put them, and those tagged 2 moved as one body. The undoped stacks' and crystalline oxides' values were calculated beforehand in the DFT code, with the same PAW files. A threshold shift is the vacuum step of a blank, which is the same stack with a layer of HfO₂, less this stack's.", "check_against_measurements": "This method missed its check: for six elements, differences between mean shifts were 0.32 V off, where 0.25 was allowed and predicting no change gives 0.44. That supports a large change's direction, and not its size. The other quantities are unchecked. No measured shift was compared for Ga. No measured shift was compared for Sn.", "limits": "There is no silicon channel, gate metal or fixed charge, and the layer was put at the interface by hand. The potentials have no explicit long-range electrostatics. PET-MAD's energies favour large dipoles more than r²SCAN's do, so it probably exaggerates differences between layers. The slab's free faces can set its gap. The melt's height is fixed by an assumed volume for each oxide, which the added thickness mostly repeats.", "note": "This is one small glass. Its step scatters from glass to glass by 0.6 to 1.2 V, depending on the layer, so only the mean of many is a prediction. A state's shares are as the DFT code divides it among the atoms, and another division would give other shares.", "zero_of_the_shifts": "The blank only adds HfO₂ to HfO₂, which should shift nothing, yet its vacuum step lies 0.26 ± 0.05 V from that of the stack with no layer, for an unknown cause. So the zero of these shifts is unsure by about that much, and those from the blank were mostly more negative than the measured ones.", "threshold_shift_of_all_cells_V": {"mean": 0.114, "standard_error": 0.069, "cells": 120, "mean_from_the_stack_with_no_layer": 0.375}, "r2SCAN": {"vacuum_step_hafnia_less_silica_eV": -1.456, "slab_gap_eV": 3.106, "highest_filled_state_shares": {"O": 0.95, "Si": 0.0, "Hf": 0.04, "Sn": 0.0, "Ga": 0.0}, "lowest_empty_state_shares": {"O": 0.56, "Si": 0.03, "Hf": 0.08, "Sn": 0.28, "Ga": 0.06}, "threshold_shift_V": 0.506, "largest_force_left_eV_per_angstrom": 0.119, "dopants": {"Ga": {"effective_coordination_number": 3.96, "oxygen_bond_angstrom": 1.871, "share_of_its_oxygens_on_Si": 0.14, "share_of_its_oxygens_on_Hf": 0.71}, "Sn": {"effective_coordination_number": 4.88, "oxygen_bond_angstrom": 2.035, "share_of_its_oxygens_on_Si": 0.38, "share_of_its_oxygens_on_Hf": 0.62}}, "Si_O_Si_bridges": 42, "oxygens_on_one_Si": 12, "O_O_bonds": 0}, "structure_from_the_learned_potentials": {"cell_angstrom": [10.5, 10.5, 29.0], "elements": "O O O O Si O O Si O O O Si O O Si O O Si O O O O O O O O O O Si O Si O Si O O Si O Si O O O O Si O Si O O Si O O Si Si Si O O Si O O O O O Si Si O Si Si O Si Si Si O O O O O O O O O O Hf Hf Hf Hf Hf O Hf O O Hf Hf O O O O O O O O Hf O O O Hf Hf O Hf O O Hf Hf O Hf O O Hf O O O O O O Hf O O Hf Hf Hf O O Hf Hf Hf O Hf O O O O O O O O O Sn O O O Sn O O O O O Sn O O O Sn Ga O Sn O O Sn O Ga", "tags": "01000010101100001000110010110110011101110110101010101000111111100011011021212121222121112212122222112212122111122221211112211211211122221111122111111111111111111111111", "positions_angstrom": [[1.927, 1.31, 7.604], [4.261, 9.352, 13.972], [3.949, 4.829, 5.833], [0.362, 1.265, 5.483], [1.901, 1.433, 5.971], [4.692, 8.739, 5.349], [8.203, 3.118, 18.88], [2.369, 4.428, 5.963], [5.962, 0.119, 20.163], [0.579, 6.617, 7.407], [9.366, 3.937, 11.357], [2.918, 4.774, 12.101], [9.398, 4.539, 7.184], [5.057, 4.369, 8.034], [8.849, 8.543, 6.029], [2.846, 0.21, 5.457], [10.257, 0.893, 12.307], [0.757, 1.27, 8.721], [10.086, 7.746, 5.307], [2.122, 8.178, 5.828], [9.386, 10.02, 14.508], [5.108, 4.346, 14.88], [7.41, 8.107, 5.396], [7.438, 3.297, 8.409], [5.439, 2.886, 10.238], [5.612, 6.641, 6.642], [4.537, 7.791, 9.329], [0.97, 9.094, 11.943], [5.364, 5.053, 6.603], [3.492, 3.34, 12.615], [3.549, 1.768, 13.01], [6.166, 9.104, 7.467], [8.04, 3.655, 6.932], [1.509, 4.331, 11.458], [10.468, 5.159, 9.499], [8.747, 8.445, 9.185], [9.86, 1.13, 7.916], [9.875, 0.972, 13.892], [4.962, 1.329, 12.366], [0.586, 2.694, 9.546], [2.357, 2.89, 5.409], [7.948, 9.74, 9.735], [5.041, 8.611, 12.749], [6.804, 4.389, 6.122], [0.274, 3.885, 10.565], [1.598, 4.3, 7.418], [2.368, 0.889, 12.341], [5.981, 8.136, 6.159], [7.169, 1.177, 11.176], [1.528, 5.65, 5.208], [6.064, 2.276, 11.62], [9.491, 1.085, 6.329], [6.16, 3.944, 9.23], [8.904, 10.156, 5.877], [3.611, 9.394, 7.655], [0.962, 7.053, 5.89], [5.585, 7.159, 13.272], [10.268, 8.513, 9.688], [7.93, 7.213, 9.782], [1.12, 0.328, 9.995], [6.808, 5.028, 10.222], [6.712, 10.217, 10.658], [3.564, 7.244, 10.535], [8.875, 8.168, 7.603], [4.966, 9.235, 8.546], [0.256, 5.11, 7.922], [1.953, 7.281, 10.291], [0.564, 7.859, 10.937], [3.306, 9.262, 6.055], [1.075, 0.184, 11.63], [5.403, 10.309, 9.653], [8.444, 2.309, 6.109], [2.542, 6.554, 23.73], [9.632, 0.516, 19.857], [2.538, 1.305, 23.733], [2.551, 5.262, 20.158], [6.04, 8.994, 23.788], [7.93, 5.801, 17.817], [4.287, 1.344, 21.778], [0.422, 3.054, 18.613], [9.541, 5.183, 22.258], [4.29, 2.598, 23.362], [0.792, 7.846, 23.36], [9.476, 4.46, 18.247], [7.789, 7.847, 23.36], [10.187, 4.029, 16.293], [1.047, 6.626, 19.644], [8.31, 8.356, 19.401], [7.79, 1.347, 21.778], [0.791, 2.596, 23.361], [9.286, 9.499, 18.226], [2.541, 8.995, 23.792], [5.663, 6.927, 16.046], [0.792, 4.068, 21.972], [0.786, 1.346, 21.776], [2.541, 3.746, 23.79], [9.539, 6.551, 23.73], [7.788, 6.597, 21.775], [7.905, 5.444, 14.868], [0.654, 2.2, 16.543], [6.039, 6.554, 23.73], [9.541, 3.742, 23.783], [5.609, 2.575, 19.513], [2.543, 10.433, 22.263], [7.763, 0.884, 16.031], [6.04, 1.305, 23.733], [6.04, 5.183, 22.259], [8.549, 1.919, 14.313], [9.617, 5.562, 20.018], [7.393, 6.654, 19.594], [4.331, 7.109, 17.601], [7.79, 9.32, 21.972], [6.04, 10.434, 22.262], [9.541, 8.991, 23.784], [6.041, 3.745, 23.787], [4.349, 1.036, 19.423], [4.288, 6.595, 21.773], [6.413, 10.115, 15.524], [6.001, 5.18, 20.208], [3.754, 1.612, 14.68], [0.62, 5.87, 17.852], [4.29, 4.068, 21.973], [4.29, 7.845, 23.36], [3.05, 6.422, 16.006], [6.649, 3.414, 12.604], [7.791, 2.598, 23.361], [1.954, 9.342, 18.138], [4.297, 4.204, 19.69], [4.29, 9.318, 21.974], [4.398, 4.708, 17.751], [4.268, 3.202, 16.323], [7.549, 1.474, 19.634], [9.542, 10.433, 22.26], [0.794, 9.319, 21.974], [2.541, 5.183, 22.26], [7.79, 4.07, 21.971], [2.984, 2.561, 19.716], [0.23, 6.859, 14.912], [6.535, 2.527, 15.979], [5.763, 7.442, 18.823], [9.619, 0.966, 16.888], [9.541, 1.301, 23.733], [0.789, 6.594, 21.776], [2.524, 10.466, 20.012], [1.085, 1.582, 19.711], [3.737, 9.12, 17.023], [3.832, 8.301, 11.724], [2.714, 7.524, 18.767], [8.599, 5.69, 10.755], [0.668, 1.56, 14.668], [6.286, 9.299, 11.939], [2.31, 3.65, 16.125], [10.078, 6.776, 11.649], [2.79, 5.666, 13.454], [4.508, 10.404, 15.644], [1.656, 0.877, 17.822], [3.796, 5.665, 11.023], [0.438, 8.564, 19.28], [1.21, 5.499, 15.945], [10.034, 8.466, 15.369], [0.505, 9.128, 16.826], [4.419, 6.206, 14.519], [4.394, 1.321, 17.277], [8.537, 8.233, 16.498], [7.148, 3.709, 14.465], [7.559, 0.283, 18.03], [7.522, 6.675, 16.194]]}, "structure_after_r2SCAN": {"cell_angstrom": [10.5, 10.5, 29.0], "elements": "O O O O Si O O Si O O O Si O O Si O O Si O O O O O O O O O O Si O Si O Si O O Si O Si O O O O Si O Si O O Si O O Si Si Si O O Si O O O O O Si Si O Si Si O Si Si Si O O O O O O O O O O Hf Hf Hf Hf Hf O Hf O O Hf Hf O O O O O O O O Hf O O O Hf Hf O Hf O O Hf Hf O Hf O O Hf O O O O O O Hf O O Hf Hf Hf O O Hf Hf Hf O Hf O O O O O O O O O Sn O O O Sn O O O O O Sn O O O Sn Ga O Sn O O Sn O Ga", "tags": "01000010101100001000110010110110011101110110101010101000111111100011011021212121222121112212122222112212122111122221211112211211211122221111122111111111111111111111111", "positions_angstrom": [[1.927, 1.31, 7.604], [4.528, 9.269, 13.903], [3.949, 4.829, 5.833], [0.362, 1.265, 5.483], [1.901, 1.433, 5.971], [4.692, 8.739, 5.349], [8.619, 3.212, 18.496], [2.369, 4.428, 5.963], [6.414, 0.209, 19.832], [0.579, 6.617, 7.407], [9.385, 3.996, 11.401], [2.95, 4.751, 12.069], [9.398, 4.539, 7.184], [5.057, 4.369, 8.034], [8.849, 8.543, 6.029], [2.846, 0.21, 5.457], [10.476, 1.031, 12.056], [0.757, 1.27, 8.721], [10.086, 7.746, 5.307], [2.122, 8.178, 5.828], [9.687, 10.247, 14.294], [5.426, 4.428, 14.645], [7.41, 8.107, 5.396], [7.438, 3.297, 8.409], [5.468, 2.928, 10.206], [5.612, 6.641, 6.642], [4.569, 7.784, 9.305], [1.04, 9.129, 11.909], [5.364, 5.053, 6.603], [3.56, 3.315, 12.5], [3.689, 1.759, 12.904], [6.166, 9.104, 7.467], [8.04, 3.655, 6.932], [1.514, 4.345, 11.468], [10.471, 5.146, 9.5], [8.795, 8.486, 9.17], [9.86, 1.13, 7.916], [10.17, 1.185, 13.64], [5.132, 1.357, 12.311], [0.578, 2.663, 9.592], [2.357, 2.89, 5.409], [8.018, 9.825, 9.6], [5.21, 8.61, 12.588], [6.804, 4.389, 6.122], [0.274, 3.885, 10.58], [1.598, 4.3, 7.418], [2.587, 0.803, 12.208], [5.981, 8.136, 6.159], [7.28, 1.238, 11.038], [1.528, 5.65, 5.208], [6.185, 2.317, 11.528], [9.491, 1.085, 6.329], [6.178, 3.982, 9.203], [8.904, 10.156, 5.877], [3.611, 9.394, 7.655], [0.962, 7.053, 5.89], [5.777, 7.118, 12.961], [10.319, 8.544, 9.665], [7.974, 7.311, 9.87], [1.276, 0.274, 9.882], [6.85, 5.103, 10.14], [6.795, 10.286, 10.533], [3.599, 7.253, 10.512], [8.875, 8.168, 7.603], [4.966, 9.235, 8.546], [0.256, 5.11, 7.922], [1.992, 7.304, 10.272], [0.609, 7.889, 10.914], [3.306, 9.262, 6.055], [1.258, 0.184, 11.503], [5.429, 10.341, 9.613], [8.444, 2.309, 6.109], [2.973, 6.657, 23.387], [10.046, 0.627, 19.528], [2.969, 1.408, 23.39], [2.975, 5.343, 19.822], [6.47, 9.097, 23.446], [8.343, 5.908, 17.454], [4.718, 1.447, 21.436], [0.85, 3.184, 18.295], [9.971, 5.286, 21.916], [4.721, 2.7, 23.02], [1.222, 7.949, 23.017], [9.892, 4.568, 17.881], [8.22, 7.95, 23.017], [10.591, 4.158, 15.937], [1.47, 6.703, 19.291], [8.738, 8.44, 19.08], [8.22, 1.45, 21.435], [1.221, 2.699, 23.018], [9.693, 9.58, 17.903], [2.971, 9.098, 23.449], [6.033, 7.033, 15.774], [1.222, 4.171, 21.629], [1.217, 1.448, 21.434], [2.971, 3.849, 23.447], [9.97, 6.654, 23.388], [8.218, 6.699, 21.433], [8.212, 5.59, 14.491], [1.086, 2.328, 16.224], [6.469, 6.656, 23.387], [9.971, 3.845, 23.441], [6.03, 2.661, 19.171], [2.973, 10.536, 21.921], [8.144, 0.989, 15.74], [6.47, 1.407, 23.39], [6.471, 5.286, 21.916], [8.871, 2.138, 14.048], [10.021, 5.654, 19.666], [7.844, 6.73, 19.263], [4.762, 7.206, 17.383], [8.22, 9.423, 21.63], [6.471, 10.536, 21.92], [9.971, 9.094, 23.441], [6.471, 3.848, 23.444], [4.79, 1.099, 19.118], [4.719, 6.697, 21.43], [6.78, 10.247, 15.17], [6.439, 5.266, 19.871], [3.934, 1.602, 14.556], [1.034, 5.986, 17.492], [4.72, 4.17, 21.63], [4.72, 7.948, 23.018], [3.394, 6.619, 15.803], [6.803, 3.48, 12.442], [8.221, 2.7, 23.018], [2.358, 9.436, 17.835], [4.729, 4.28, 19.392], [4.721, 9.421, 21.631], [4.814, 4.84, 17.471], [4.66, 3.291, 16.115], [7.991, 1.581, 19.296], [9.972, 10.536, 21.918], [1.225, 9.422, 21.631], [2.971, 5.285, 21.917], [8.22, 4.172, 21.628], [3.412, 2.647, 19.38], [0.592, 7.024, 14.597], [6.896, 2.637, 15.726], [6.21, 7.565, 18.561], [10.015, 1.169, 16.568], [9.971, 1.404, 23.39], [1.22, 6.697, 21.433], [2.94, 10.565, 19.685], [1.526, 1.697, 19.369], [4.196, 9.235, 16.858], [3.902, 8.332, 11.675], [3.128, 7.636, 18.511], [8.612, 5.745, 10.792], [1.006, 1.781, 14.319], [6.428, 9.34, 11.805], [2.731, 3.783, 15.869], [10.128, 6.821, 11.641], [2.903, 5.6, 13.472], [4.89, 10.474, 15.428], [2.071, 0.986, 17.493], [3.811, 5.679, 11.018], [0.843, 8.65, 18.942], [1.611, 5.624, 15.541], [10.417, 8.633, 15.052], [0.914, 9.278, 16.489], [4.701, 6.264, 14.333], [4.843, 1.391, 17.017], [8.919, 8.367, 16.175], [7.495, 3.82, 14.215], [7.974, 0.367, 17.702], [7.897, 6.81, 15.86]]}, "run_times": ["melt and quench of 2 cells with the learned potential PET-MAD, 64 runs (167 atoms): 2,105 to 6,058 s each on 4 vCPUs (AMD EPYC, Intel Xeon).", "r²SCAN relaxation, 128 runs (167 atoms): 113 to 1,350 s each on 16 vCPUs (AMD EPYC, Intel Xeon).", "HSE06 single point, 4 runs (167 atoms): 551 to 1,048 s each on 16 vCPUs (Intel Xeon)."]}